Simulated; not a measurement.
{"material": "P4/nmm CuMnAs(001) on Pm-3m TaIr₃(100)", "family": "joints between two conductors", "design": {"substrate": "TaIr3", "film": "CuMnAs", "fit": 1}, "method": "One abrupt interface between two stoichiometric slabs in vacuum, at 0 K, with the film strained to the substrate. Indices are on the axes of each space group's standard setting. Each crystal was relaxed beforehand in r²SCAN+rVV10 in VASP. The learned potential PET-MAD ranked its faces and endings, and with D3 chose the arrangement, and but for magnetic metals and some other magnets set the film's thinning and inner displacements and each slab's far face, which DFT holds as they are. r²SCAN+rVV10 in our DFT code (PAW, 480 eV, dipole correction) relaxed up to 6 Å on each side of the interface, and the same atoms of each slab alone, for up to three pairs of endings. The values are those of the pair with the highest work of separation less the cost of its two cuts, which is the potential's less what the bare slabs gain in DFT.", "check_against_measurements": {"summary": "The works were compared with published values for 30 pairs. The 6 pairs of solid elements, whose values rest on estimated surface energies, were 0.27 J/m² off (root mean square), but the 24 of a metal on a carbide, nitride or boride, mostly measured as liquid drops and then raised by 28% (the median by which the solid metals' calculated surface energies exceed their liquids' measured surface tensions), were 1.3 J/m² too high on average, and their differences hardly beat predicting none (1.15 against 1.26 J/m²). The work functions of 41 faces, nearly all of elements, were 0.31 eV off, and 0.11 eV too low on average. Works between other compounds, and the distance, are unchecked. About a fifth of the library was added after this comparison: most of its magnets, ordered alloys and semimetals, every crystal of over 24 atoms, and those with Pr, Nd or a noble gas.", "properties": {"work of separation": {"bar": "missed, with an error in a change of 1.18 J/m², against a bar of 0.45 and 1.44 for predicting no change", "least_change_taken_as_resolved": "1.45 J/m²"}, "contact potential": {"bar": "missed, with an error in a change of 0.41 eV, against a bar of 0.30 and 0.82 for predicting no change", "least_change_taken_as_resolved": "0.45 eV"}}}, "warnings": ["r²SCAN often makes a magnetic metal's moments too large, as it may CuMnAs's.", "Nothing tests how far the two crystals would react in time, or whether this interface could be grown. Other faces, endings or oxygen contents can give very different values."], "substrate": {"formula": "TaIr3", "space_group": "Pm-3m", "lattice_lengths_A": [3.886, 3.886, 3.886], "face": "(100)", "cells_in_the_ending": 1, "outer_planes_before_relaxing": "TaIr, Ir₂ at 1.9 Å", "on_the_relaxed_bare_face": "each element's outermost atom lies at a depth of 0.0 Å for Ir and 0.0 Å for Ta", "bare_work_function_eV": 5.1}, "film": {"formula": "CuMnAs", "space_group": "P4/nmm", "lattice_lengths_A": [3.777, 3.777, 6.269], "face": "(001)", "cells_in_the_ending": 1, "outer_planes_before_relaxing": "Cu₂, As at 1.7 Å, Mn at 2.1 Å", "on_the_relaxed_bare_face": "each element's outermost atom lies at a depth of 0.0 Å for Cu, 1.4 Å for As and 1.8 Å for Mn", "space_group_note": "The group is that without the spins. The cell was relaxed in a magnetic order of lower symmetry.", "note": "The lattice lengths are the unstrained crystal's, and the bare levels the strained film's.", "bare_work_function_eV": 4.35}, "fit": "1 cell of CuMnAs(001) on 1 of TaIr₃(100), with [010] along [010], in 15.1 Å² and 24 atoms; the film is strained by +2.9% and +2.9% in the plane and −3.2% along its normal", "values": {"work_of_separation_J_per_m2": 5.49, "shortest_distance_across_A": 2.69, "contact_potential_eV": -0.75}, "standard_errors": {}, "definitions": {"work_of_separation_J_per_m2": "The energy to part the interface into two relaxed slabs, with the film still strained.", "shortest_distance_across_A": "The shortest distance between an atom of the substrate and one of the film.", "contact_potential_eV": "The film's work function less the substrate's, on the bare faces that join."}, "search": ["the learned potential PET-MAD, with D3's dispersion, relaxed 32 placings of 4 pairs of endings, and has a work of separation of 5.83 J/m² for this one", "TaIr₃ ends, before relaxing and in one cell of its face, in TaIr, Ir₂ at 1.9 Å", "CuMnAs ends, before relaxing and in one cell of its face, in Cu₂, As at 1.7 Å, Mn at 2.1 Å", "the potential has no spin, and was given Ti in place of Mn", "in the search, magnetic CuMnAs kept its bulk's structure throughout"], "other_endings": ["in the same DFT with TaIr₃ ending in Ir₂, TaIr at 1.9 Å, which ranks 0.48 J/m² behind: contact potential −0.68 eV and work of separation 4.99 J/m², with a bare work function of 5.04 eV for TaIr₃ and Cu–Ir nearest across (its joined cell's furthest atom, of Mn, moved 0.09 Å)", "in the same DFT with TaIr₃ ending in Ir₂, TaIr at 1.9 Å and CuMnAs ending in As, Mn at 0.5 Å, Mn at 2.5 Å, As at 3.0 Å, which ranks 0.92 J/m² behind: contact potential +0.24 eV and work of separation 4.67 J/m², with a bare work function of 5.04 eV for TaIr₃, a bare work function of 5.28 eV for CuMnAs and As–Ir nearest across (its joined cell's furthest atom, of Mn, moved 0.09 Å)"], "bonding": "shortest distance across 2.69 Å (Cu–Ir, the film's atom first); contacts within 1.17 times their covalent radii and 0.7 Å of both atoms' shortest: Cu–Ir 26.5 per nm² at 2.69 Å, Cu–Ta 26.5 per nm² at 2.74 Å", "magnetism": ["bulk CuMnAs is antiferromagnetic, with 4.0 µB on Mn, which came lowest from 8 collinear starts in VASP's r²SCAN before it was relaxed, by 18 meV for each magnetic atom; longer and non-collinear orders weren't tried, and the real crystal's may differ", "in our DFT code's spheres, which differ from VASP's, its magnetic atoms nearest the interface have 4.0 µB on Mn, against 3.9 µB on Mn at the bare face; inside the slab they have 4.0 µB on Mn", "CuMnAs's cells are counted as magnetic ones, and its slab's moments needn't cancel", "with spins started as in the bulk, the joined cell has 0.1 µB, and its parts 0.2"], "moments_of_the_structures_atoms_bohr_magnetons": [0.0, 0.0, 0.0, 0.01, 0.0, 0.0, 0.0, 0.0, 0.0, 0.0, 0.01, 0.04, -0.08, 3.97, -3.87, 0.02, 0.01, 0.01, 0.02, 3.98, -4.0, -0.01, -0.0, -0.0], "structure": {"cell_A": [[3.886, 0.0, 0.0], [0.0, 3.886, 0.0], [0.0, 0.0, 35.84]], "symbols": "Ir Ir Ta Ir Ir Ir Ta Ir Ir Ir Ta Ir As Mn Mn As Cu Cu As Mn Mn As Cu Cu", "substrate_atoms": 12, "positions_from_the_learned_potential_A": [[0.0, 1.94, 6.92], [1.95, 3.88, 6.92], [0.0, 0.0, 8.71], [1.94, 1.94, 8.75], [0.0, 1.94, 10.72], [1.94, 3.89, 10.72], [0.0, 0.0, 12.61], [1.94, 1.94, 12.65], [3.89, 1.94, 14.62], [1.94, 0.0, 14.62], [0.0, 0.0, 16.48], [1.94, 1.94, 16.58], [1.94, 1.94, 28.92], [3.89, 3.88, 28.46], [1.94, 1.94, 26.52], [3.89, 3.88, 26.06], [3.89, 1.94, 24.45], [1.94, 3.88, 24.45], [1.94, 1.94, 22.85], [3.89, 3.88, 22.39], [1.94, 1.94, 20.45], [3.89, 3.88, 19.99], [3.89, 1.94, 18.38], [1.94, 3.88, 18.38]], "relaxed_positions_A": [[0.0, 1.94, 6.92], [1.95, 3.88, 6.92], [0.0, 0.0, 8.71], [1.94, 1.94, 8.75], [0.0, 1.94, 10.72], [1.94, 3.89, 10.72], [-0.0, -0.0, 12.62], [1.94, 1.94, 12.65], [3.88, 1.94, 14.61], [1.94, -0.0, 14.61], [-0.0, -0.0, 16.47], [1.94, 1.94, 16.54], [1.94, 1.94, 28.9], [3.88, 3.88, 28.44], [1.94, 1.94, 26.5], [3.88, 3.88, 26.04], [3.88, 1.94, 24.44], [1.94, 3.88, 24.44], [1.94, 1.94, 22.86], [3.88, 3.88, 22.44], [1.94, 1.94, 20.36], [3.88, 3.88, 19.96], [3.88, 1.94, 18.4], [1.94, 3.88, 18.4]], "largest_force_eV_per_A": 0.044}, "run_times": ["structure search with the learned potential PET-MAD and D3 (24 atoms): 112 s on 16 vCPUs (AMD EPYC).", "r²SCAN+rVV10 relaxation of a slab in our DFT code, 7 runs (12 to 24 atoms): 21 to 103 s each on 16 vCPUs (AMD EPYC, Intel Xeon).", "r²SCAN+rVV10 single point of a slab in our DFT code, 7 runs (12 to 24 atoms): 9 to 135 s each on 16 vCPUs (AMD EPYC)."]}